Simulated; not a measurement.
{"formula": "C10H12O14Y2", "space_group": "P-1", "property": "refractive index and optical absorption", "method": {"name": "r²SCAN+rVV10 by independent particles, moved to HSE06's gap, without excitons, local fields, phonons or spin–orbit coupling", "program": "dft", "known_error": "In our tests on 54 crystals with direct gaps over 1.2 eV, it missed the refractive index measured below the gap by 3% on average, while Abbe numbers were about a quarter too high, and absorption near the edge was often only half the measured."}, "notes": ["Local fields, which are strong in a molecule or a molecular ion, would lower the index most along its bonds, and can halve the birefringence, though they hardly changed a carbonate's.", "Coordinates of k are in the reciprocal axes of the conventional cell.", "The remaining notes are on the crystal's structure and ground state.", "The gap in r²SCAN+rVV10 is typically 20 to 30% too narrow, by our tests."], "structure": {"cell": {"a": 6.579, "b": 7.424, "c": 7.952, "alpha": 100.81, "beta": 102.55, "gamma": 100.72}, "sites": [["Y", "2i", 0.0375, 0.1162, 0.2988], ["H", "2i", 0.2061, 0.4861, 0.0632], ["H", "2i", 0.3686, 0.147, 0.0945], ["H", "2i", 0.3563, 0.6356, 0.9636], ["H", "2i", 0.4235, 0.6942, 0.3668], ["H", "2i", 0.4455, 0.4473, 0.7462], ["H", "2i", 0.5154, 0.2186, 0.291], ["C", "2i", 0.1215, 0.5371, 0.5162], ["C", "2i", 0.1485, 0.759, 0.0946], ["C", "2i", 0.2999, 0.6301, 0.0822], ["C", "2i", 0.3394, 0.1603, 0.7321], ["C", "2i", 0.4823, 0.6734, 0.2484], ["O", "2i", 0.0516, 0.7956, 0.9539], ["O", "2i", 0.12, 0.8227, 0.2433], ["O", "2i", 0.2014, 0.7018, 0.6127], ["O", "2i", 0.2029, 0.0919, 0.5814], ["O", "2i", 0.2191, 0.4288, 0.446], ["O", "2i", 0.3143, 0.0873, 0.859], ["O", "2i", 0.3664, 0.1773, 0.2192]], "relaxed_in": "r²SCAN+rVV10", "starting_structure": "a measured one from the Crystallography Open Database"}, "values": {"refractive_index_at_long_wavelengths": 1.64, "electronic_permittivity": 2.69, "refractive_index_at_589_nm": 1.66, "refractive_index_at_589_nm_by_polarisation": {"at 22° from a": 1.6, "at 17° from b": 1.64, "at 27° from c": 1.72}, "birefringence_at_long_wavelengths": 0.107, "birefringence_at_589_nm": 0.115, "abbe_number": 57, "onset_of_direct_absorption_at_1_per_μm_eV": 5.69, "onset_above_band_gap_eV": 0.2, "onset_of_direct_absorption_at_10_per_μm_eV": 6.61, "direct_absorption_at_589_nm_per_μm": 0, "efficiency_of_an_ideal_solar_cell_0.5_μm_thick_by_direct_absorption_percent": 0.0}, "ground_state": {"method": "r²SCAN+rVV10", "program": "dft", "energy_above_hull_meV_per_atom": 83, "magnetic_order": "none"}, "notes_on_the_results": {"notes": ["Every transition is moved up by 1.37 eV, which makes the least direct gap 5.50 eV, as in HSE06. That is also its band gap, to within 0.02 eV.", "The transition across r²SCAN+rVV10's least direct gap, at the zone-boundary point k = (0.5, 0, 0), is forbidden or nearly so: its Kane energy 2|p|²/m is under 0.01 eV. The first transition at that point whose mean Kane energy is 1 eV or more lies 1.75 eV higher.", "Some polarisation reaches 1 per μm at 5.59 eV, and at 6.71 eV all of them do, a spread of 1.12 eV. The first polarisation lies at 40° from c and the last at 42° from a, 70° apart. In between, the strongest absorption falls back to 1.0 per μm, at 6.01 eV.", "Up to 12 eV, the mean ε₂, smoothed, has peaks of 0.21 at 5.8 eV, 0.63 at 6.7 eV, 2.6 at 8.0 eV and 3.0 at 10.2 eV.", "The onsets share the error of HSE06's gap. In our tests on crystals other than halides to which it gave 4 to 6 eV, HSE06 missed 14 measured band gaps by 0.4 eV on average, nearly always too narrow, and 28 edges of absorption by as much, either way."]}, "run_times": {"this_property": ["HSE06 single point with band energies (38 atoms, 18 k-points, bands at 7 k-points): 33 s on 16 vCPUs (AMD EPYC).", "r²SCAN+rVV10 single point with independent-particle optics, 2 runs (38 atoms, 48 k-points): 21 s (1 k-point for the optics, 67 empty bands) and 3.9 min (100 empty bands) on 16 vCPUs (AMD EPYC).", "Together these used 77 vCPU-minutes."]}}